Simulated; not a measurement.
{"formula": "Co2B", "space_group": "I4/mcm", "property": "shifts of the vibrations at Γ with pressure", "method": {"name": "harmonic modes at Γ, from force constants by displacements in r²SCAN, in cells with 2% less and more volume, with the shape and atoms relaxed, in the same magnetic order", "program": "The DFT code, with our own scripts for the modes and their slopes", "known_error": "In our only test on a metal, Sb, the slope was nearly twice the measured one, while in 14 insulators without moments, half of 62 measured slopes, all under 10 cm⁻¹ per GPa, were met within 0.4."}, "notes": ["A Grüneisen parameter is −d ln ν/d ln V, and a slope is that times the frequency over the bulk modulus, both at zero pressure and 0 K.", "In our tests, two codes' Grüneisen parameters differed by up to 0.15 for lines above 170 cm⁻¹, and mostly by up to 0.4 for those from 90 to 150, and none under 90 was compared. For a line near 90 cm⁻¹ that pressure softens fast, they were −5.9 and −4.4.", "The k-points can move a metal's low modes far: in our tests a denser mesh raised one by half in one metal, and made a large imaginary one real in another.", "The remaining notes are on the crystal's structure and ground state.", "r²SCAN puts the magnetic metals Cr, Fe and Co too low in energy beside many of their compounds, so one that has been made can seem unstable, most of all where that element is among its competing phases.", "r²SCAN can give a metal moments that are too large, or that the real one lacks, and can choose the wrong order."], "caution": "Some of these results are doubtful; see the notes after them.", "structure": {"cell": {"a": 4.925, "c": 4.256}, "sites": [["Co", "8h", 0.1688, 0.6688, 0], ["B", "4a", 0, 0, 0.25]], "relaxed_in": "r²SCAN", "starting_structure": "a measured one from the Crystallography Open Database"}, "values": {"highest_mode_slope_cm-1_per_GPa": 3.3, "highest_mode_gruneisen_parameter": 1.71, "least_gruneisen_parameter_of_modes_from_50_cm-1": 1.29, "modes": [{"frequency_cm-1": 153, "symmetry": "A2g", "allowed_in": "neither Raman nor infrared", "gruneisen_parameter": 4.3, "slope_cm-1_per_GPa": 2.4, "kinetic_energy_and_motion": "Co 67%, B 33%"}, {"frequency_cm-1": 210, "symmetry": "B1g", "allowed_in": "Raman", "gruneisen_parameter": 1.5, "slope_cm-1_per_GPa": 1.1, "kinetic_energy_and_motion": "Co 100%"}, {"frequency_cm-1": 225, "symmetry": "B1u", "allowed_in": "neither Raman nor infrared", "gruneisen_parameter": 2.16, "slope_cm-1_per_GPa": 1.8, "kinetic_energy_and_motion": "Co 100%"}, {"frequency_cm-1": 245, "symmetry": "Eu", "allowed_in": "infrared", "gruneisen_parameter": 1.49, "slope_cm-1_per_GPa": 1.3, "kinetic_energy_and_motion": "Co 95%"}, {"frequency_cm-1": 275, "symmetry": "A1g", "allowed_in": "Raman", "gruneisen_parameter": 1.76, "slope_cm-1_per_GPa": 1.7, "kinetic_energy_and_motion": "Co 100%"}, {"frequency_cm-1": 296, "symmetry": "Eg", "allowed_in": "Raman", "gruneisen_parameter": 1.29, "slope_cm-1_per_GPa": 1.4, "kinetic_energy_and_motion": "Co 93%"}, {"frequency_cm-1": 301, "symmetry": "B2g", "allowed_in": "Raman", "gruneisen_parameter": 2.13, "slope_cm-1_per_GPa": 2.3, "kinetic_energy_and_motion": "Co 100%"}, {"frequency_cm-1": 380, "symmetry": "A2g", "allowed_in": "neither Raman nor infrared", "gruneisen_parameter": 3.57, "slope_cm-1_per_GPa": 4.9, "kinetic_energy_and_motion": "B 67%, Co 33%; stretches Co–B"}, {"frequency_cm-1": 438, "symmetry": "A2u", "allowed_in": "infrared", "gruneisen_parameter": 1.49, "slope_cm-1_per_GPa": 2.4, "kinetic_energy_and_motion": "B 92%; stretches Co–B"}, {"frequency_cm-1": 519, "symmetry": "Eu", "allowed_in": "infrared", "gruneisen_parameter": 1.95, "slope_cm-1_per_GPa": 3.6, "kinetic_energy_and_motion": "B 87%; stretches Co–B"}, {"frequency_cm-1": 527, "symmetry": "Eg", "allowed_in": "Raman", "gruneisen_parameter": 1.71, "slope_cm-1_per_GPa": 3.3, "kinetic_energy_and_motion": "B 93%; stretches Co–B"}], "bulk_modulus_GPa": 277, "percent_change_of_axes_for_1_percent_of_volume": {"a": 0.3, "c": 0.4}}, "ground_state": {"method": "r²SCAN", "program": "dft", "energy_above_hull_meV_per_atom": 9, "magnetic_order": "ferromagnetic"}, "notes_on_the_results": {"notes": ["If it's really a metal, free electrons largely hide the infrared lines.", "A separate calculation of its harmonic spectrum, by frozen waves, found no imaginary mode at its own wavevectors."]}, "run_times": {"this_property": ["r²SCAN relaxation in a fixed cell, 5 runs (6 atoms, 12×12×12 k-mesh, spin-polarised): from 10 s (1 step) to 54 s (3 steps) on 16 vCPUs (AMD EPYC), summing to 2.7 min.", "r²SCAN finite-difference Γ-point phonons with their ground state, 3 runs (6 atoms, 12×12×12 k-mesh, spin-polarised): 90 s to 4.5 min each on 16 vCPUs, summing to 8.9 min.", "Together these used 3.1 vCPU-hours."]}}